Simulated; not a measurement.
{"formula": "AgPb2Br5", "space_group": "C2/c", "property": "electronic permittivity and Born charges", "method": {"name": "HSE06 perturbation theory, with the ions held, on the structure from r²SCAN+rVV10", "program": "dft", "known_error": "In our tests of HSE06 on 19 crystals without moments, the electronic permittivity was typically 2% from the measured one, and at worst 35% too low."}, "notes": ["The indices and the reflectance, at normal incidence, hold well below the gap and above the vibrations, and the polarisability is by Clausius and Mossotti's relation. A single permittivity is a mean over directions, and the single index and the reflectance follow from the mean electronic permittivity. The principal indices are listed lowest first, and the birefringence is their spread.", "Tensors have x along a and y in the plane of a and b, and a Born tensor is that of the atom at its site's listed position, with a row for each direction of the field. An element's sites are numbered in the structure's order.", "The structure's stability wasn't tested in HSE06.", "The values leave out spin–orbit coupling.", "The remaining notes are on the crystal's structure and ground state.", "r²SCAN+rVV10 puts Cu's and Ag's filled d levels too high, so such a compound's gap is typically 1 to 2 eV too narrow, and can close.", "With spin–orbit coupling a gap in r²SCAN+rVV10 is usually too narrow, so it needn't be nearer the real one than the gap without."], "caution": "Some of these results are doubtful; see the notes after them.", "structure": {"cell": {"a": 16.569, "b": 7.035, "c": 7.978, "beta": 96.23}, "sites": [["Ag", "4c", 0.25, 0.25, 0], ["Pb", "8f", 0.1041, 0.231, 0.566], ["Br", "4e", 0, 0.0761, 0.25], ["Br", "8f", 0.0873, 0.3811, 0.9235], ["Br", "8f", 0.2212, 0.0876, 0.3176]], "relaxed_in": "r²SCAN+rVV10", "starting_structure": "a measured one from the Crystallography Open Database"}, "values": {"electronic_permittivity": 5.4, "refractive_index": 2.32, "principal_refractive_indices": [2.279, 2.328, 2.363], "birefringence": 0.084, "reflectance_below_the_gap": 0.159, "electronic_polarisability_Å3_per_formula_unit": 32.8, "electronic_permittivity_tensor": [[5.47, 0, -0.08], [0, 5.19, 0], [-0.08, 0, 5.53]], "born_charges_e": [{"site": "Ag", "mean": 1.49, "tensor": [[1.43, -0.09, 0.01], [-0.13, 1.51, 0.03], [0.03, -0.04, 1.52]]}, {"site": "Pb", "mean": 3.86, "tensor": [[3.9, 0.11, -0.12], [0.09, 3.59, 0.35], [-0.14, -0.15, 4.08]]}, {"site": "Br1", "mean": -2.0, "tensor": [[-1.73, 0, -0.46], [0, -1.7, 0], [-0.38, 0, -2.56]]}, {"site": "Br2", "mean": -1.8, "tensor": [[-1.6, -0.05, 0.15], [-0.02, -2.0, -0.87], [0.17, -1.02, -1.79]]}, {"site": "Br3", "mean": -1.8, "tensor": [[-2.15, -0.29, 0.19], [-0.3, -1.49, -0.38], [0.14, -0.36, -1.77]]}]}, "ground_state": {"method": "r²SCAN+rVV10", "program": "dft", "energy_above_hull_meV_per_atom": 0, "magnetic_order": "none"}, "notes_on_the_results": {"notes": ["Those differ slightly, which adds to the error of any difference between the runs, and can by itself fail a check.", "The field's k-mesh was a little too coarse. So HSE06's response is corrected by two thirds of the change that r²SCAN shows from that mesh to a converged one, since HSE06's electronic permittivity changed by about that share in our tests. Uncorrected, the mean electronic permittivity is 5.30."]}, "run_times": {"this_property": ["HSE06 single point (16 atoms, 15 k-points): 24 s on 16 vCPUs (Intel Xeon).", "HSE06 DFPT permittivity and Born charges with their ground state (16 atoms, 15 k-points): 17 min on 32 vCPUs (AMD EPYC).", "r²SCAN DFPT permittivity and Born charges with their ground state (16 atoms, 15 k-points): 89 s on 16 vCPUs (AMD EPYC).", "r²SCAN DFPT permittivity and Born charges with their ground state (16 atoms, 36 k-points, further k-points of its own for the field's response): 25 s on 16 vCPUs (AMD EPYC).", "Together these used 9.8 vCPU-hours."]}}